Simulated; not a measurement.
{"formula": "BaAsF", "space_group": "Cmcm", "property": "Seebeck coefficient against doping and temperature", "of": {"carriers": "electrons"}, "method": {"name": "Boltzmann equation at a constant relaxation time, on r²SCAN's bands with spin–orbit coupling and without rVV10", "program": "The DFT code and BoltzTraP2 26.3.1", "known_error": "In our tests on six undoped semimetals at 300 K, it had the wrong sign in four, and missed the measured coefficients by 9 to 177 μV/K. In later tests with the DFT code on ScAs and WSi₂, whose bands overlap by over 1 eV, it had the right signs, and missed their small coefficients by up to 7 μV/K. Our only test on a doped crystal whose bands overlap by over 0.1 eV in r²SCAN was Cu₃SbSe₄, which is really a semiconductor, and there it missed measured coefficients by up to 340 μV/K."}, "notes": ["Each mass is that of one parabolic band with as many electrons and the same conductivity or Seebeck coefficient. Those are of the electrons alone, and count the undoped crystal's own among them.", "While one sign of carrier conducts, the coefficient depends on how the relaxation time changes with energy, and not on its length. The second set of values has scattering in proportion to the density of states, which in doped crystals missed measurements by more, nearly always falling short, and sometimes had the wrong sign. Among undoped semimetals it had the measured sign in CoSi, NbP, NbAs, TaAs and ScAs, but on r²SCAN's bands not in Fe₂VAl.", "Doping only moves the Fermi level in the static crystal's bands, which is crude at 10²¹ per cm³. Phonon drag and polarons are left out, and whether the crystal can be so doped or so heated isn't calculated."], "caution": "Some of these results are doubtful; see the notes after them.", "values": {"net_doping_per_cm3": [1e+18, 1e+19, 1e+20, 1e+21], "seebeck_coefficient_microvolt_per_K": {"300 K": [-2, -2, -5, -2], "600 K": [0, 0, 0, 1], "900 K": [1, 1, 1, 2]}, "seebeck_coefficient_with_scattering_by_density_of_states_microvolt_per_K": {"300 K": [-9, -9, -11, -7], "600 K": [-15, -15, -15, -11], "900 K": [-21, -21, -20, -16]}, "seebeck_coefficient_by_axis_microvolt_per_K": {"a": {"300 K": [-2, -2, -1, -1], "600 K": [-5, -5, -4, -2], "900 K": [-9, -9, -8, -4]}, "b": {"300 K": [1, 1, 0, 15], "600 K": [8, 8, 9, 7], "900 K": [10, 10, 9, -10]}, "c": {"300 K": [-2, -2, -5, -2], "600 K": [1, 1, 1, 2], "900 K": [2, 2, 2, 4]}}, "conductivity_over_relaxation_time_1e18_per_ohm_m_s": {"300 K": [220, 220, 230, 230], "600 K": [230, 230, 230, 220], "900 K": [230, 230, 230, 220]}, "conductivity_over_relaxation_time_by_axis_1e18_per_ohm_m_s": {"a": {"300 K": [100, 100, 100, 110], "600 K": [100, 100, 100, 110], "900 K": [100, 100, 100, 110]}, "b": {"300 K": [0.44, 0.44, 0.44, 0.37], "600 K": [0.43, 0.43, 0.43, 0.38], "900 K": [0.43, 0.43, 0.43, 0.41]}, "c": {"300 K": [560, 560, 570, 590], "600 K": [580, 580, 570, 570], "900 K": [570, 570, 570, 560]}}, "undoped_seebeck_coefficient_microvolt_per_K": {"300 K": -2, "600 K": 0, "900 K": 1}, "undoped_seebeck_coefficient_with_scattering_by_density_of_states_microvolt_per_K": {"300 K": -9, "600 K": -15, "900 K": -21}, "undoped_seebeck_coefficient_by_axis_microvolt_per_K": {"a": {"300 K": -2, "600 K": -5, "900 K": -9}, "b": {"300 K": 1, "600 K": 8, "900 K": 10}, "c": {"300 K": -2, "600 K": 1, "900 K": 2}}, "undoped_conductivity_over_relaxation_time_1e18_per_ohm_m_s": {"300 K": 220, "600 K": 230, "900 K": 230}, "undoped_conductivity_over_relaxation_time_by_axis_1e18_per_ohm_m_s": {"a": {"300 K": 100, "600 K": 100, "900 K": 100}, "b": {"300 K": 0.44, "600 K": 0.43, "900 K": 0.43}, "c": {"300 K": 560, "600 K": 580, "900 K": 570}}, "undoped_carriers_of_each_sign_per_cm3": {"300 K": 1.4e+21, "600 K": 1.4e+21, "900 K": 1.4e+21}, "fermi_level_above_the_conduction_band_bottom_eV": {"300 K": [0.34, 0.34, 0.35, 0.48], "600 K": [0.34, 0.35, 0.36, 0.48], "900 K": [0.35, 0.35, 0.36, 0.49]}, "conductivity_mass_in_electron_masses": {"300 K": [0.5, 0.5, 0.51, 0.51], "600 K": [0.5, 0.5, 0.5, 0.52], "900 K": [0.5, 0.5, 0.5, 0.52]}, "seebeck_mass_in_electron_masses": {"300 K": [0.55, 0.56, 0.69, 0.77], "600 K": [0.7, 0.7, 0.69, 0.62], "900 K": [0.72, 0.72, 0.71, 0.64]}, "highest_power_factor_over_relaxation_time_1e10_W_per_m_K2_s": {"300 K": 0.92}, "doping_at_that_power_factor_per_cm3": {"300 K": 9e+20}, "seebeck_coefficient_at_that_power_factor_microvolt_per_K": {"300 K": -6}, "overlap_of_these_bands_eV": 0.97}, "structure": {"cell": {"a": 4.471, "b": 14.614, "c": 4.336}, "sites": [["Ba", "4c", 0, 0.1503, 0.25], ["As", "4c", 0, 0.4586, 0.25], ["F", "4c", 0, 0.7463, 0.25]], "relaxed_in": "r²SCAN+rVV10", "starting_structure": "a calculated one from the Alexandria database"}, "ground_state": {"method": "r²SCAN+rVV10", "program": "dft", "energy_above_hull_meV_per_atom": 0, "magnetic_order": "none"}, "notes_on_the_results": {"notes": ["The undoped crystal's own electrons and holes change the coefficient by 10 μV/K or more up to 10²¹ per cm³ at 300 K, up to 10²¹ at 600 K and up to 10²¹ at 900 K, and the second set's often at heavier doping and lower temperature too. Those values, of which some even have their sign reversed, hang on the overlap, and on giving electrons and holes the same relaxation time. r²SCAN can close a real gap. HSE06 gives these bands no gap.", "The bands have an overlap of 0.97 eV, against an overlap of 0.80 eV without spin–orbit coupling. A narrow gap or an overlap can change much with the method, and these results with it.", "Within 0.3 eV of their bottom, the conduction bands have minima at a point near k = (0.48, 0.45, 0.12) (4 valleys). Here k is in the reciprocal axes of the conventional cell. Valleys with a barrier of under 15 meV between them count as one.", "BoltzTraP2 interpolated the bands from 815 k-points that symmetry leaves distinct, and misses further points in and around the overlap by about 3 meV.", "If the real crystal has a gap, even HSE06 may leave it too narrow or closed, since the structure was relaxed without one, which can move the bonds that set it.", "The undoped values hang on the overlap, and the coefficient above all on the assumption that electrons and holes have the same relaxation time. At 900 K the two sets disagree even in its sign, so the bands alone don't settle it.", "The values without an axis are for grains of all orientations side by side. It can conduct under 5% as well along b as it does at best, so the coefficient there is of little use, and a few carriers of the other sign can set it.", "The highest power factor is sought among the dopings of 10¹⁷ to 10²¹ per cm³ that give the coefficient the carriers' own sign, and leave the Fermi level within 0.5 eV of the overlap. At 600 and 900 K there is no such doping. At 300 K its coefficient is under 100 μV/K in size, so the carriers' own conduction of heat would leave a poor thermoelectric."]}, "run_times": {"this_property": ["r²SCAN single point, 2 runs (6 atoms): 8 s (64 k-points) and 24 s (672 k-points) on 4 vCPUs (Intel Xeon).", "r²SCAN single point with band energies (6 atoms, 336 k-points, bands at 286 k-points): 8 s on 16 vCPUs (Intel Xeon).", "r²SCAN+SOC single point with band energies, 4 runs (6 atoms, 378 k-points): from 13 s (bands at 260 k-points) to 27 s (bands at 266 k-points) on 16 vCPUs, summing to 67 s.", "BoltzTraP2, band interpolation and Boltzmann transport (6 atoms, 3 bands, 815 irreducible k-points): 27 s on 4 vCPUs (AMD EPYC).", "BoltzTraP2, band interpolation and search for valleys (6 atoms, 3 bands, 815 irreducible k-points): 24 s on 4 vCPUs (AMD EPYC).", "Together these used 26 vCPU-minutes."]}}